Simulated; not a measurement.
{"formula": "MgRh6Ge4", "space_group": "P-6m2", "property": "plasma frequency and Fermi velocity", "method": {"name": "r²SCAN", "program": "The DFT code and BoltzTraP2 26.3.1", "known_error": "In our tests on 28 metals, its plasma frequencies missed the measured ones by 13% in the median and were mostly too high, most of all in the magnets Fe and FeSn, at 1.7 and 2.6 times the measured."}, "notes": ["BoltzTraP2 interpolated the bands from 120 irreducible k-points. The sums over the Fermi surface are at 300 K, without spin–orbit coupling. The plasma frequency is Drude's, unscreened. All electrons are taken to have one mean free path λ, which isn't calculated. Correlations that make electrons heavier are left out."], "values": {"plasma_frequency_eV": 3.14, "rms_fermi_velocity_1e5_m_per_s": 3.91, "resistivity_times_mean_free_path_1e-16_ohm_m2": 21.0, "lowest_plasma_frequency_eV": 2.9, "highest_plasma_frequency_eV": 3.58, "resistivity_times_mean_free_path_along_best_axis_1e-16_ohm_m2": 16.7, "resistivity_times_mean_free_path_along_worst_axis_1e-16_ohm_m2": 24.2}, "structure": {"cell": {"a": 7.201, "c": 3.686}, "sites": [["Mg", "1a", 0, 0, 0], ["Rh", "3j", 0.5339, 0.4661, 0], ["Rh", "3k", 0.1936, 0.8064, 0.5], ["Ge", "1c", "1/3", "2/3", 0], ["Ge", "3k", 0.8046, 0.1954, 0.5]], "relaxed_in": "r²SCAN", "starting_structure": "a calculated one, made by putting other elements into a structure from the Materials Project or the Crystallography Open Database and relaxing it with the learned potential PET-OMat"}, "ground_state": {"method": "r²SCAN", "program": "dft", "energy_above_hull_meV_per_atom": 2, "magnetic_order": "none"}, "notes_on_the_results": {"notes": ["The plasma frequency is 2.90 eV in the ab plane and 3.58 along c, with a root mean square of 3.14. On their own k-mesh, these sums have 0.37 states per eV and atom at the Fermi level.", "The resistivity times λ is 24.2 × 10⁻¹⁶ Ω m² in the ab plane and 16.7 along c, with a harmonic mean of 21.0."]}, "run_times": {"this_property": ["r²SCAN single point with band energies (11 atoms, 396 k-points, bands at 56 k-points): 31 s on 4 vCPUs (AMD EPYC).", "r²SCAN single point with band energies, 2 runs (11 atoms, 396 k-points): 13 s (bands at 120 k-points) and 46 s (bands at 320 k-points) on 16 vCPUs (AMD EPYC).", "BoltzTraP2, band interpolation and Boltzmann transport, 2 runs (11 atoms, 5 bands): 4 s (56 irreducible k-points) and 4 s (120 irreducible k-points) on 4 vCPUs (Intel Xeon).", "Together these used 18 vCPU-minutes."]}}